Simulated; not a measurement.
{"formula": "CuSe2", "space_group": "Pnnm", "property": "surface energy and work function", "of": {"face": "(1 0 1)", "termination": "Se, with Cu at 0.56 Å beneath it as cut"}, "method": {"name": "r²SCAN on a slab", "program": "dft", "known_error": "In our r²SCAN tests, work functions were 0.2 eV too low on average and up to 0.7 (37 faces of 16 crystals), and five elements' mean surface energies within 21% of measurement; compounds' are untested."}, "notes": ["The surface stress is rough: in our test on one face of a metal, it went from 0.8 to 1.9 N/m with the mesh and the thickness.", "The cut breaks 10.3 Cu–Se (2.56 Å) bonds per nm², for the two new faces together.", "The slab is bare and stoichiometric. A learned potential (PET-OMat) chose its cut and starting positions, from which r²SCAN relaxed it. A reconstruction may have been missed, and no other thickness was tried."], "caution": "Some of these results are doubtful; see the notes after them.", "values": {"surface_energy_J_per_m2": 0.25, "work_function_eV": 5.25, "tensile_surface_stress_averaged_over_directions_N_per_m": 2.0, "outer_atoms_move_out_from_slab_middle_A": {"Se": 0.05}}, "structure": {"cell": {"a": 5.023, "b": 6.202, "c": 3.769}, "sites": [["Cu", "2a", 0, 0, 0], ["Se", "4g", 0.1858, 0.3865, 0]], "relaxed_in": "r²SCAN", "starting_structure": "a measured one from the Crystallography Open Database", "slab": {"atoms": 30, "thickness_A": 15.1, "surface_cell": {"a": 6.2, "b": 6.28, "gamma": 90.0}}}, "ground_state": {"method": "r²SCAN", "program": "dft", "energy_above_hull_meV_per_atom": 2, "magnetic_order": "none"}, "notes_on_the_results": {"notes": ["The atoms of so soft a crystal can stay where the learned potential left them, with forces under the limit, so the outer atoms' moves are unsure."]}, "run_times": {"this_property": ["The learned potential PET-OMat, first guess at the structure, which DFT may not use (6 atoms): 8 s on 4 vCPUs (Intel Xeon).", "The learned potential PET-OMat, screening and relaxations of candidate slabs, 3 runs (at most 112 atoms): from 27 s (1 face) to 3.6 min (13 faces) on 16 vCPUs, summing to 4.5 min.", "r²SCAN relaxation in a fixed cell, 3 runs (cell with vacuum): from 39 s (18 atoms, 60 k-points, 4 steps) to 2.7 min (30 atoms, 36 k-points, 4 steps) on 16 vCPUs (AMD EPYC), summing to 4.1 min.", "r²SCAN single point, 6 runs: from 10 s (6 atoms, 1,755 k-points) to 45 s (18 atoms, 165 k-points, cell with vacuum) on 16 vCPUs (AMD EPYC), summing to 2.8 min.", "Together these used 3.0 vCPU-hours.", "These runs were for 3 cuts of its faces together."]}}